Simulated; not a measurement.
{"formula": "RhIn3", "space_group": "P4_2/mnm", "property": "surface energy and work function", "of": {"face": "(1 0 0)", "termination": "half a plane of In, with RhIn2 at 1.08 Å beneath it as cut"}, "method": {"name": "r²SCAN on a slab", "program": "dft", "known_error": "In our r²SCAN tests, work functions were 0.2 eV too low on average and up to 0.7 (37 faces of 16 crystals), and five elements' mean surface energies within 21% of measurement; compounds' are untested."}, "notes": ["The surface stress is rough: in our test on one face of a metal, it went from 0.8 to 1.9 N/m with the mesh and the thickness.", "The cut leaves half of one plane on each side, and a face that ends in a whole plane can have very different values.", "The cut breaks 19.8 In–In (3.01 to 3.25 Å), 11.9 Rh–In (2.65 to 2.78 Å) and 2.0 Rh–Rh (3.10 Å) bonds per nm², for the two new faces together.", "The slab is bare and stoichiometric. A learned potential (PET-OMat) chose its cut and starting positions, from which r²SCAN relaxed it. A reconstruction may have been missed, and no other thickness was tried."], "caution": "The crystal's structure or ground state is in some doubt; see the notes after the results.", "structure": {"cell": {"a": 7.027, "c": 7.19}, "sites": [["Rh", "4f", 0.1562, 0.1562, 0], ["In", "4c", 0, 0.5, 0], ["In", "8j", 0.3484, 0.3484, 0.258]], "relaxed_in": "r²SCAN", "starting_structure": "a calculated one from the Materials Project", "slab": {"atoms": 64, "thickness_A": 14.1, "surface_cell": {"a": 7.19, "b": 14.05, "gamma": 90.0}}}, "values": {"surface_energy_J_per_m2": 0.96, "work_function_eV": 4.21, "tensile_surface_stress_averaged_over_directions_N_per_m": 1.4, "outer_atoms_move_out_from_slab_middle_A": {"In": {"least": 0.22, "greatest": 0.46}}}, "ground_state": {"method": "r²SCAN", "program": "dft", "energy_above_hull_meV_per_atom": 0, "magnetic_order": "none"}, "notes_on_the_results": {"notes": ["Another cut of this face gives 0.97 J/m², as the mean of its two sides.", "The remaining notes are on the crystal's structure and ground state.", "Learned potentials relaxed some other structures of this formula and put them higher, and DFT didn't calculate them, so one may still be lower."]}, "run_times": {"this_property": ["The learned potential PET-OMat, first guess at the structure, which DFT may not use (16 atoms): 9 s on 4 vCPUs (AMD EPYC).", "The learned potential PET-OMat, screening and relaxations of candidate slabs, 3 runs (at most 112 atoms): from 69 s (1 face) to 5.9 min (13 faces) on 16 vCPUs (AMD EPYC), summing to 8.7 min.", "r²SCAN relaxation in a fixed cell, 5 runs (cell with vacuum): from 2.8 min (32 atoms, 36 k-points, 5 steps) to 33 min (64 atoms, 18 k-points, 6 steps) on 16 vCPUs, summing to 1.8 h.", "r²SCAN single point, 9 runs: from 20 s (16 atoms, 640 k-points) to 7.0 min (64 atoms, 32 k-points, cell with vacuum) on 16 vCPUs, summing to 24 min.", "Together these used 38 vCPU-hours.", "These runs were for 5 cuts of its faces together."]}}